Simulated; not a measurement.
{"formula": "MgRu4Si3", "space_group": "P4/mmm", "property": "orbital make-up of the electronic states", "method": {"name": "r²SCAN, with Löwdin's projections of the states", "program": "our DFT code", "known_error": "In our tests on 61 crystals, our DFT code and VASP agreed within 0.05 eV on a centre and 1 point on a share nine times in ten, but another choice of orbitals often changes a share by 10 to 60% of itself, and typically moves a centre by 0.1 eV, or by 0.3 for an early metal's d and 0.7 for a metal's p."}, "notes": ["Our DFT code projects the states on free atoms' orbitals, made orthogonal by Löwdin's method, and our own script averages over energy, so counts and shares are approximate.", "A shell's centre is the mean energy of the middle 80% of its filled states, over all its element's atoms, and its marks are the means around their 10% and 90% points. Its count includes its share of the bonds, so a formally empty shell has one too.", "Energies are from the Fermi level, and states are counted down to −12 eV, or −17 for Si 3p. A shell may have gaps between its marks, so its centre is a mean and needn't be a level. Weight in a distant band can pull a mark far out, and the centre too.", "Densities of states are of both spins, and are converged to about 5%, except beside narrow peaks and in dips. Those at the Fermi level are averaged over about 0.1 eV, so beside a steep edge they take in its tail.", "The rest of the states lies in shells that aren't named, such as most elements' outer s, or in no orbital, as between the atoms. Most metals' empty p shells aren't projected on, so their neighbours' counts and shares take in part of that weight."], "structure": {"cell": {"a": 4.145, "c": 5.912}, "sites": [["Mg", "1a", 0, 0, 0], ["Ru", "4i", 0, 0.5, 0.263], ["Si", "1b", 0, 0, 0.5], ["Si", "1c", 0.5, 0.5, 0], ["Si", "1d", 0.5, 0.5, 0.5]], "relaxed_in": "r²SCAN", "starting_structure": "a calculated one from the Alexandria database"}, "values": {"filled_shells": {"Ru 4d": {"electrons_per_atom": 7.7, "centre_eV": -2.57, "lower_mark_eV": -5.8, "upper_mark_eV": -0.6}, "Si 3p": {"electrons_per_atom": 2.7, "centre_eV": -4.58, "lower_mark_eV": -7.7, "upper_mark_eV": -1.6}}, "states_at_the_fermi_level_per_eV_per_atom": 0.41, "mean_states_per_eV_per_atom_in_ranges_from_the_fermi_level": {"−1.5 to 0 eV": 0.96, "−0.3 to 0 eV": 0.58, "0 to 0.3 eV": 0.27, "0 to 1.5 eV": 0.17}, "shares_at_the_fermi_level_percent": {"Ru 4d": 82, "Si 3p": 10, "the rest": 9}, "states_at_the_fermi_level_per_eV_per_atom_of_its_element": {"Ru 4d": 0.68, "Si 3p": 0.11}}, "ground_state": {"method": "r²SCAN", "program": "our DFT code", "energy_above_hull_meV_per_atom": 0, "magnetic_order": "none"}, "notes_on_the_results": {"notes": ["Within 1.5 eV of the Fermi level the density of states, per eV and atom and averaged over about 0.1 eV, is highest (1.45) at −1.35 eV. It stays above half of that from −1.73 to −0.38 eV, which reaches beyond those 1.5 eV. Within 1.5 eV of the Fermi level it is lowest (0.13) at +0.95 eV."]}, "run_times": {"this_property": ["Our DFT code, r²SCAN single point with density of states (8 atoms, 486 k-points, 2,816-point k-mesh for the density of states): 30 s on 4 vCPUs (AMD EPYC)."]}}